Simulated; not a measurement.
{"step": "MoO(OH)I2* + H* → MoOI2* + H2O*", "face": "Mo(111)", "about": "Part of a network of reactions for the thermal atomic layer deposition of Mo on itself. The slab was cut from the crystal at rev-vdW-DF2's lattice (a = 3.149 Å), and is 9.7 Å thick, with its lowest 50% of atoms held. In rev-vdW-DF2 its surface energy is 8% above that of the lowest face that was tried, (110). In rev-vdW-DF2's tests of this slab with Cl, CO and an adatom, a finer k-mesh than the energies' moved an energy of adsorption by up to 0.03 eV (1.5%), a wider cell (where the site was the same) by 0.010 eV (0.6%), and more held layers by 0.06 eV (3.7%), where the percentages are of those energies' mean size.", "method": "Plane-wave PAW DFT in our DFT code. rev-vdW-DF2 made the structures and vibrations, from starts that learned potentials proposed, and r²SCAN+rVV10, optB88-vdW and RPBE are single points on those structures. optB88-vdW is close kin to rev-vdW-DF2, so their agreement shows little, and RPBE has no dispersion, so it binds large fragments too weakly. A star marks what is adsorbed. Each fragment is alone in its cell on a clean face, where a film that grows is crowded and rough. Energies are electronic, with no zero-point energy unless they say so. The slab is Mo84, with its lowest 42 atoms held, in a cell of 1.20 nm² by 25 Å, with a dipole correction. Its k-mesh is 2×2 shifted for structures and 3×3 shifted for energies, which are extrapolated from a Gaussian smearing of 0.2 eV. Each energy had a search for lower electronic states. rev-vdW-DF2's also tested for a magnet, and the other methods have spin only where it found one. Wavenumbers are with the slab held still, so by the reduced mass the stretch of a bond to one of its atoms is too low, by up to about half where that atom is much the lighter. Reactants and products are each at their lowest found, and apart, from runs that aren't among those timed here. Atoms count as bonded within 1.22 times the sum of their covalent radii plus 0.1 Å, and hollows of different stacking aren't told apart.", "search": "The learned potential PET-MAD began 36 scans and 80 guesses with the bonds half made, and refined the lowest. Another learned potential climbed from 32 copies of the lowest tops. A second search began from a low pose of MoO(OH)I2* that DFT had relaxed. DFT tried 1 of the lowest paths, and a lower one may exist. Moves between sites and conformers are taken to be faster than the step. One calculator jumped between all these structures, which is the likely cause of any warning on its trajectory's energy.", "known_errors": ["Against 15 barriers of small molecules on Ru, Rh, Ir and NiAl, derived from measurements (three are those of functionals that match molecular beams, one of them RPBE), the mean absolute error was 0.41 eV (46% of the mean size) in rev-vdW-DF2, 0.50 (55%) in r²SCAN+rVV10, 0.35 (39%) in optB88-vdW and 0.16 (18%) in RPBE. On average rev-vdW-DF2 put the 7 from the gas 0.56 eV (77%) too low, the 5 splittings on the surface 0.29 eV (31%) too low and the 3 recombinations 0.28 eV (22%) too high. In rev-vdW-DF2, 29 differences between them of over 0.2 eV (0.87 on average) were 58% off, and 86% had the right sign. So rev-vdW-DF2 missed our pass mark (0.2 eV and 25%, with differences under 50% off and 85% right in sign). RPBE met it. Trends between faces are barely tested. No measured case had a halogen, a precursor or a large ligand, or was on Mo or a silicide.", "In all 26 whole reactions that were checked against tabulated enthalpies (of metal halides, carbonyls and RuO₄), all four methods put the way from the gaseous precursor to the film too far uphill, by a mean 1.6 to 1.9 eV a molecule (47% to 57% of the mean size). Their spread doesn't show this error, and how it's shared among the steps is unknown.", "A random 162 steps were searched again on PET-MAD alone, about three times as hard and from another seed. In rev-vdW-DF2 its top was over 0.1 eV lower (about 14% of a typical barrier) in 24, and that much higher in 11. Only 10 of the lower ones were converged saddles that lead to the products, and those were at most 0.5 eV lower.", "As a test of the program alone, VASP made r²SCAN+rVV10 single points on the same structures for 1099 steps of smaller fragments without spin. Its barriers differed from our DFT code's by a mean 0.004 eV (0.6% of their mean size), and by at most 0.03."], "outcome": "On the lowest proposed path DFT couldn't converge this step's saddle, so the barrier is only an estimate, which may be too high or too low. The top is no stationary point: DFT relaxed it with its reacting coordinates held where PET-MAD's path was highest, and with springs on any other bond within the adsorbate that was about to part. ", "reaction_energy_eV": {"rev-vdW-DF2": 1.17, "r²SCAN+rVV10": 1.31, "optB88-vdW": 1.21, "RPBE": 1.0, "range": "0.31 eV, 26% of their mean size (0.14 eV without RPBE)", "signs": "agree"}, "in_rev-vdW-DF2": {"apart": {"MoO(OH)I2*": "Mo to 7 Mo; I to 3 Mo (×2); O to 1 Mo; O to 2 Mo", "H*": "H to 2 Mo", "MoOI2*": "Mo to 7 Mo; I to 3 Mo (×2); O to 2 Mo", "H2O*": "O to 1 Mo"}, "at_the_top": {"bonds_to_the_slab_Å": {"Mo1–Mo(s)": [2.55, 2.71, 2.85, 2.87, 2.99, 3.03, 3.25], "I2–Mo(s)": [2.73], "I3–Mo(s)": [2.81, 2.9, 3.25], "O4–Mo(s)": [2.12, 2.27], "O6–Mo(s)": [1.97, 2.1], "H7–Mo(s)": [1.85, 2.16]}, "own_bonds_Å": {"Mo1–I2": 2.99, "Mo1–I3": 2.93, "O4–H5": 0.99, "Mo1–O6": 2.02}, "bader_charge_e": -2.19, "bader_charges_e": {"Mo1": 0.49, "I2": -0.41, "I3": -0.41, "O4": -1.15, "H5": 0.52, "O6": -1.07, "H7": -0.17}, "work_function_eV": {"clean": 4.27, "with_it": 4.33}, "d_band_centre_of_the_bonded_atoms_when_clean_eV": -0.17, "largest_move_of_a_slab_atom_Å": 0.22, "wavenumbers_cm-1": "599i 423i 37 51 58 79 110 111 132 145 172 186 239 331 338 447 512 548 1013 1318 3200", "structure_Å": "Mo1 0.00 0.00 1.04; I2 2.41 -0.03 2.81; I3 -0.21 -2.74 2.06; O4 -2.60 3.69 1.11; H5 -3.55 3.54 1.34; O6 0.48 1.95 1.21; H7 -2.96 2.48 0.41; Mo(s) -0.17 0.07 -1.50; Mo(s) 1.54 2.02 -0.61; Mo(s) -2.72 0.60 -0.63; Mo(s) 0.65 -2.35 -0.68; Mo(s) -1.99 -1.84 0.08; Mo(s) -1.12 2.48 0.18; Mo(s) 2.50 -0.46 0.11; Mo(s) 1.37 -4.73 0.03; Mo(s) -1.91 4.98 -0.63"}}, "doubts": ["Some of these results are doubtful; see the notes after them."], "notes_on_the_results": {"doubts": ["MoOI2* is 0.10 eV higher in rev-vdW-DF2 in the lowest pose found with no bond past the usual limit."]}, "run_times": ["a search for a fragment's poses with the learned potential PET-MAD (90 atoms): 670 s on 16 vCPUs (AMD EPYC).", "a search for a step's saddles with the learned potential PET-MAD, 2 runs (91 atoms): 699 to 4,657 s each on 16 vCPUs (Intel Xeon).", "rev-vdW-DF2 search for a saddle and its ends in our DFT code, with the learned potential PET-MAD choosing the steps (91 atoms): 9,865 s on 16 vCPUs (Intel Xeon).", "rev-vdW-DF2 relaxation of a slab in our DFT code (84 atoms): 71 s on 16 vCPUs (Intel Xeon).", "rev-vdW-DF2 single point on a slab in our DFT code, with a search for lower electronic states, 3 runs (84 to 91 atoms): 55 to 929 s each on 16 vCPUs (AMD EPYC, Intel Xeon).", "r²SCAN+rVV10 single point on a slab in our DFT code, with a search for lower electronic states, 2 runs (84 to 91 atoms): 183 to 301 s each on 16 vCPUs (AMD EPYC).", "optB88-vdW single point on a slab in our DFT code, with a search for lower electronic states, 2 runs (84 to 91 atoms): 81 to 183 s each on 16 vCPUs (Intel Xeon).", "RPBE single point on a slab in our DFT code, with a search for lower electronic states, 2 runs (84 to 91 atoms): 122 to 168 s each on 16 vCPUs (Intel Xeon).", "searches for saddles and their ends with a learned potential, and not DFT (91 atoms): 26 s on one shared H100.", "rev-vdW-DF2 force constants of an adsorbate by finite differences in our DFT code, 2 runs (91 atoms): 538 to 594 s each on 16 vCPUs (AMD EPYC)."]}